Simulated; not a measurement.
{"formula": "MoS2Cl3", "space_group": "P2_1/c", "property": "orbital make-up of the electronic states", "method": {"name": "r²SCAN+U+rVV10 (U = 2.7 eV on Mo), with Löwdin's projections of the states", "program": "our DFT code", "known_error": "In our tests on eleven compounds of Cr to Ni, VASP's U, which acts on other orbitals than our DFT code's, gave the d states 1 to 9 points more of the valence edge, in one made the lowest empty state another band's, and moved the d states' centre up by up to 0.4 eV and the anion's p down by up to 0.6 in the five where those were compared, while another choice of orbitals often changes a share by 10 to 60% of itself."}, "notes": ["Our DFT code projects the states on free atoms' orbitals, made orthogonal by Löwdin's method, and our own script averages over energy, so counts and shares are approximate.", "A shell's centre is the mean energy of the middle 80% of its filled states, over all its element's atoms, and its marks are the means around their 10% and 90% points. Its count includes its share of the bonds, so a formally empty shell has one too.", "Energies are from the valence-band top, and states are counted down to −17 eV. A shell may have gaps between its marks, so its centre is a mean and needn't be a level. Weight in a distant band can pull a mark far out, and the centre too.", "The U lowers the filled states of the shell that it acts on and raises the empty ones, so these figures depend on its size.", "The shares of the highest filled and the lowest empty state are means over any states that are degenerate with them. Those within 0.3 eV can differ, since a flatter band nearby can outweigh that state.", "The rest of the states lies in shells that aren't named, such as most elements' outer s, or in no orbital, as between the atoms. Most metals' empty p shells aren't projected on, so their neighbours' counts and shares take in part of that weight.", "The remaining notes are on the crystal's structure and ground state.", "r²SCAN+U+rVV10 can choose the wrong magnetic order, or give one to a crystal that really has none."], "caution": "The crystal's structure or ground state is in some doubt; see the notes after the results.", "structure": {"cell": {"a": 6.352, "b": 7.172, "c": 13.463, "beta": 116.46}, "sites": [["Mo", "4e", 0.2192, 0.1116, 0.0083], ["S", "4e", 0.1603, 0.5568, 0.6566], ["S", "4e", 0.1819, 0.7261, 0.5452], ["Cl", "4e", 0.2614, 0.1367, 0.4054], ["Cl", "4e", 0.2994, 0.1521, 0.6498], ["Cl", "4e", 0.3476, 0.5707, 0.3789]], "relaxed_in": "r²SCAN+U+rVV10 (U = 2.7 eV on Mo)", "starting_structure": "a calculated one from the Materials Project"}, "values": {"filled_shells": {"Mo 4d": {"electrons_per_atom": 4.7, "centre_eV": null, "lower_mark_eV": null, "upper_mark_eV": -0.7}, "S 3p": {"electrons_per_atom": 3.9, "centre_eV": null, "lower_mark_eV": null, "upper_mark_eV": -0.9}, "Cl 3p": {"electrons_per_atom": 5.4, "centre_eV": -2.06, "lower_mark_eV": -4.3, "upper_mark_eV": -0.4}}, "shares_within_0.3_eV_of_the_valence_band_top_percent": {"Cl 3p": 65, "S 3p": 17, "Mo 4d": 16, "the rest": 1}, "shares_within_0.3_eV_of_the_conduction_band_bottom_percent": {"Mo 4d": 48, "S 3p": 37, "Cl 3p": 11, "the rest": 4}, "shares_of_the_highest_filled_state_percent": {"Cl 3p": 58, "S 3p": 26, "Mo 4d": 15, "the rest": 1}, "shares_of_the_lowest_empty_state_percent": {"Mo 4d": 57, "S 3p": 26, "Cl 3p": 12, "the rest": 5}}, "ground_state": {"method": "r²SCAN+U+rVV10", "program": "our DFT code", "energy_above_hull_meV_per_atom": 196, "magnetic_order": "antiferromagnetic"}, "notes_on_the_results": {"notes": ["Part of Mo 4d lies far down, among the s bands, which pull its lower mark down to −8.9 eV, and can pull its centre too, which comes out at −3.33 eV, so neither is given as a value.", "Part of S 3p lies far down, among the s bands, which pull its lower mark down to −7.9 eV, and can pull its centre too, which comes out at −3.93 eV, so neither is given as a value.", "The remaining notes are on the crystal's structure and ground state.", "The electrons with a U may settle in several states, and this is the lowest that a search found in this cell.", "A U works against bonds between atoms of Mo or W, and favours moments in their place. In this crystal, atoms of Mo or W have moments, and their polyhedra share edges or faces. Not all such neighbours really bond. But if these do, their moments, their couplings and the gap may be false, and a form with shorter bonds may be more stable.", "The gap in r²SCAN+U+rVV10 may be too narrow, but a U on Mo or W can also open a gap in a crystal that is really a metal."]}, "run_times": {"this_property": ["Our DFT code, r²SCAN+U+rVV10 single point with density of states (24 atoms, 48 k-points, 360-point k-mesh for the density of states, spin-polarised): 3.6 min on 16 vCPUs (Intel Xeon)."]}}